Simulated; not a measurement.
{"formula": "CoAl3", "space_group": "C2/m", "property": "Bader charges", "method": {"name": "r²SCAN, with Bader's analysis of the density", "program": "our DFT code", "known_error": "In our tests on over 100 crystals, our DFT code's and VASP's mean charges of an element differed by 0.01 e in the median, and by about 0.3 e at most, in perchlorates, where our DFT code's match a calculation with all the electrons."}, "notes": ["Sites are numbered by element in the order of the structure's list, and are given only where an element's atoms differ by 0.05 e or more.", "A Bader charge is not an oxidation state: in a salt it's usually smaller, and in an alloy it also counts how the atoms share the space.", "Our own script averages the atoms' charges, and gives any maximum of the density on a bond between two like atoms of a non-metal or metalloid to those atoms.", "Electrons between the atoms, as in an electride, count as an atom's unless the density has a maximum there.", "The remaining notes are on the crystal's structure and ground state.", "r²SCAN puts the magnetic metals Cr, Fe and Co too low in energy beside many of their compounds, so one that has been made can seem unstable, most of all where that element is among its competing phases."], "structure": {"cell": {"a": 16.84, "b": 4.053, "c": 7.431, "beta": 115.94}, "sites": [["Co", "4i", 0.012, 0, 0.3219], ["Co", "4i", 0.2835, 0, 0.7773], ["Al", "2a", 0, 0, 0], ["Al", "2d", 0, 0.5, 0.5], ["Al", "4i", 0.1285, 0, 0.6616], ["Al", "4i", 0.2, 0, 0.3986], ["Al", "4i", 0.2439, 0, 0.0982], ["Al", "4i", 0.4088, 0, 0.1017], ["Al", "4i", 0.414, 0, 0.7288]], "relaxed_in": "r²SCAN", "starting_structure": "a calculated one from the Alexandria database"}, "values": {"mean_charges_e": {"Co": -4.39, "Al": 1.46}, "charges_of_unlike_sites_e": {"Co1": -4.06, "Co2": -4.72, "Al1": 1.49, "Al2": 1.56, "Al3": 1.5, "Al4": 1.67, "Al5": 1.52, "Al6": 1.05, "Al7": 1.52}, "mean_basin_volumes_Å3": {"Co": 30.4, "Al": 8.9}}, "ground_state": {"method": "r²SCAN", "program": "our DFT code", "energy_above_hull_meV_per_atom": 1, "magnetic_order": "none"}, "run_times": {"this_property": ["Our DFT code, r²SCAN single point with Bader charges (16 atoms, 384 k-points): 35 s on 16 vCPUs (AMD EPYC)."]}}